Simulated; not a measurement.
{"material": "amorphous Hf₆₈Lu₃₂ oxynitride with 50% N", "nominal_atomic_percent": {"Hf": 27.51, "Lu": 12.94, "N": 29.77, "O": 29.77}, "how_its_cells_were_made": "The learned potential PET-MAD-S 1.6 cooled 6 melts of about 100 atoms (starting temperature 4300 to 4500 K) at 96 to 890 K/ps, with its pressure corrected to DFT's, to 45% of their starting temperature, and then to 300 K in a few ps. VASP, in r²SCAN+rVV10 without spin, then relaxed each glass's atoms and volume at 0 K. Springs kept the hot anions from pairing. So fast a quench leaves more disorder than a real glass has, and the composition may really crystallise or unmix.", "cell": "Number 1 of 6. One cell's values scatter about the glass's.", "atoms_in_the_cell": {"Hf": 27, "Lu": 13, "N": 29, "O": 30}, "structure": {"method": "A learned potential's quench, last relaxed in r²SCAN+rVV10 by our DFT code.", "cubic_cell_side_angstrom": 11.07, "positions_angstrom": {"Hf": [[10.16, 6.29, 5.9], [0.75, 2.28, 1.33], [1.23, 3.34, 7.31], [1.34, 8.83, 6.03], [6.94, 10.0, 9.44], [4.39, 9.1, 7.57], [4.53, 4.06, 6.25], [0.22, 3.67, 4.17], [9.77, 9.36, 3.92], [1.98, 8.54, 10.61], [7.54, 7.11, 7.97], [8.6, 4.52, 2.66], [3.07, 6.35, 4.87], [4.53, 9.76, 4.46], [6.0, 2.02, 3.78], [6.97, 9.73, 1.7], [1.9, 6.15, 8.07], [10.36, 0.52, 6.35], [4.77, 1.05, 6.52], [10.25, 8.67, 8.49], [3.61, 7.96, 2.21], [5.66, 4.93, 1.53], [1.63, 0.2, 3.35], [3.24, 3.11, 9.91], [9.22, 7.79, 0.28], [7.23, 10.02, 6.12], [6.22, 3.39, 8.7]], "Lu": [[8.49, 3.2, 6.14], [10.35, 10.65, 0.67], [8.24, 5.1, 10.4], [6.77, 1.86, 0.51], [6.53, 7.12, 4.46], [0.33, 6.64, 2.84], [2.47, 5.54, 0.54], [2.08, 0.26, 8.21], [9.47, 1.61, 9.23], [5.05, 6.21, 9.66], [3.27, 3.52, 3.03], [9.16, 1.45, 3.45], [3.75, 0.31, 0.73]], "N": [[2.91, 8.32, 4.12], [5.93, 0.24, 5.0], [1.58, 4.26, 9.02], [10.37, 2.13, 5.18], [10.25, 3.18, 2.41], [1.71, 5.16, 3.75], [4.31, 2.62, 4.83], [11.04, 7.85, 4.64], [5.61, 8.75, 2.88], [5.67, 8.63, 5.93], [3.33, 10.46, 6.29], [1.67, 7.46, 1.32], [9.05, 9.06, 1.98], [2.76, 6.85, 9.76], [5.23, 2.77, 2.0], [6.22, 2.8, 6.83], [7.76, 3.09, 4.07], [0.29, 7.29, 7.38], [4.0, 5.96, 2.26], [0.34, 10.05, 7.46], [2.27, 3.37, 0.76], [10.87, 8.94, 10.47], [10.76, 4.44, 6.4], [1.57, 2.17, 3.36], [5.76, 10.76, 7.87], [8.28, 9.27, 7.91], [6.85, 5.35, 8.67], [9.03, 6.99, 9.39], [4.92, 5.67, 5.16]], "O": [[5.87, 10.84, 0.26], [5.82, 8.13, 8.84], [8.71, 1.28, 7.25], [7.41, 8.72, 11.03], [4.39, 4.36, 8.41], [5.24, 2.26, 10.08], [9.54, 6.02, 1.19], [3.61, 11.0, 2.99], [10.58, 11.06, 2.76], [7.6, 3.83, 1.04], [8.19, 6.27, 6.23], [10.66, 1.53, 10.95], [8.03, 3.03, 9.65], [0.27, 1.65, 7.94], [7.0, 5.73, 2.91], [1.49, 0.22, 1.3], [3.53, 9.29, 0.6], [8.13, 8.59, 4.78], [4.34, 4.67, 10.94], [6.53, 6.12, 0.16], [0.57, 10.44, 4.9], [2.55, 4.88, 6.46], [8.38, 0.16, 10.33], [2.92, 7.52, 6.77], [2.91, 9.54, 8.99], [9.91, 5.4, 3.98], [8.91, 10.89, 5.03], [2.74, 1.16, 10.07], [3.05, 2.15, 7.43], [7.37, 0.65, 2.34]]}}, "density": {"method": "The volume that VASP's r²SCAN+rVV10 gave after the learned potential's quench.", "known_error": "It was 4% from the measured density (root mean square) in 45 oxide glasses and dense films.", "g_per_cm3": 9.77}, "thermal_conductivity": {"method": "Calculated by the harmonic theory of Allen and Feldman, in r²SCAN+rVV10 without spin, by our plane-wave PAW DFT code. That relaxed the cell's atoms again at its volume, to 0.003 eV/Å, and found its force constants by perturbation theory, at 500 eV and Γ. They were interpolated to 4×4×4 wavevectors, with the long-ranged forces of the Born charges. A mode's diffusivity sums its couplings to the others by the heat flux, and we gave that sum's delta function a Gaussian's standard deviation of 1.1 meV, which is four spacings of the lower half of the modes. The modes have Bose–Einstein statistics, and the structure is frozen at every temperature. Anharmonicity, the long free paths of sound waves, any electrons' heat and a film's interfaces are left out.", "known_error": "It usually reads low, and it failed its check on films. For about 55 bulk oxide glasses at room temperature, it gave a median 0.8 of the measured value, and 0.65 to 1.1 for eight in ten. About a quarter of those were measured as diffusivities, which we multiplied by our own heat capacities. For 19 oxide and nitride films the median was 0.8 too, but that range was 0.5 to 1.6, and it predicted the changes between one laboratory's films no better than assuming none. In–Zn and In–Ga–Zn oxides read 0.45 to 0.75, and no oxide of Hf or Zr could be checked. Other temperatures are nearly unchecked, and the cold values can be much lower still, as Si₃N₄'s was at 100 K.", "at_300_k_w_per_m_k": 0.75, "along_x_y_and_z_at_300_k_w_per_m_k": [0.681, 0.77, 0.798], "by_temperature_w_per_m_k": {"100 K": 0.396, "150 K": 0.526, "200 K": 0.625, "250 K": 0.698, "300 K": 0.75, "400 K": 0.814, "500 K": 0.849, "600 K": 0.87}}, "dielectric_response": {"method": "Perturbation theory in r²SCAN+rVV10 by our DFT code, on a shifted 2×2×2 mesh, with the ions' part from the harmonic modes at Γ. One soft mode can dominate that part in a cell.", "known_error": "These weren't themselves checked against measurements. In 356 oxide cells both constants were a median 2% above those of a method in VASP, whose static constant erred by about 25% against measured oxides. That one was 1.6 to 1.8 times too high for five of nine films with much La or Zr, and only 0.4 to 0.6 of the four highest measured constants, those of Nb₂O₅, SrTa₂O₆, LaLuO₃ and a bismuth borate.", "electronic_dielectric_constant": 5.63, "static_dielectric_constant": 20.7, "mean_born_charges_e": {"Hf": 4.64, "Lu": 3.68, "N": -3.23, "O": -2.65}}, "notes_on_the_results": {"remarks": ["1 of the 6 melts showed Bragg peaks at first, and ended amorphous only when cooled again, faster."]}, "run_times": ["r²SCAN+rVV10 relaxation, perturbation theory with a field and Allen–Feldman sums in our DFT code (99 atoms): 1,104 s on 16 vCPUs (AMD EPYC)."]}